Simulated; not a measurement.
{"step": "Co(acac)3* + H* → Co(acac)2* + Hacac*", "abbreviations": {"Hacac": "acetylacetone (enol), C5H8O2", "acac": "acetylacetonate, C5H7O2"}, "face": "CoSi₂(111)", "about": "Part of a network of reactions for the thermal atomic layer deposition of CoSi2 on itself. The slab was cut from the crystal at rev-vdW-DF2's lattice (a = 5.349 Å), and is 10.7 Å thick, with its lowest 50% of atoms held and Si outermost. In rev-vdW-DF2 it had the lowest surface energy of 18 endings of 9 low-index faces that aren't polar, each in its smallest cell, at chemical potentials midway between those of the film's equilibria with its two neighbouring solids. In rev-vdW-DF2's tests of this slab with Cl, CO and an adatom, a finer k-mesh than the energies' moved an energy of adsorption by up to 0.02 eV (1.6%), a wider cell (where the site was the same) by 0.01 eV (1.2%), and more held layers by 0.09 eV (7.5%), where the percentages are of those energies' mean size.", "method": "Plane-wave PAW DFT in our DFT code. rev-vdW-DF2 made the structures and vibrations, from starts that learned potentials proposed, and r²SCAN+rVV10, optB88-vdW and RPBE are single points on those structures. optB88-vdW is close kin to rev-vdW-DF2, so their agreement shows little, and RPBE has no dispersion, so it binds large fragments too weakly. A star marks what is adsorbed. Each fragment is alone in its cell on a clean face, where a film that grows is crowded and rough. Energies are electronic, with no zero-point energy unless they say so. The slab is Co48Si96, with its lowest 72 atoms held, in a cell of 1.49 nm² by 32.5 Å, with a dipole correction. Its k-mesh is 2×2 shifted for structures and 3×3 shifted for energies, which are extrapolated from a Gaussian smearing of 0.2 eV. Each energy had a search for lower electronic states. rev-vdW-DF2's also tested for a magnet, and the other methods have spin only where it found one. Wavenumbers are with the slab held still, so by the reduced mass the stretch of a bond to one of its atoms is too low, by up to about half where that atom is much the lighter. Reactants and products are each at their lowest found, and apart, from runs that aren't among those timed here. For a metal complex that any cycle doses, a whole silane, H2, O2, O3 and N2O, that is only among the forms in which it lands from the gas. Atoms count as bonded within 1.22 times the sum of their covalent radii plus 0.1 Å, and hollows of different stacking aren't told apart.", "search": "The learned potential PET-MAD began 64 scans, and refined the lowest. Another learned potential climbed from 32 copies of the lowest tops. DFT tried 3 of the lowest paths, and a lower one may exist. Moves between sites and conformers are taken to be faster than the step. One calculator jumped between all these structures, which is the likely cause of any warning on its trajectory's energy.", "known_errors": ["Against 15 barriers of small molecules on Ru, Rh, Ir and NiAl, derived from measurements (three are those of functionals that match molecular beams, one of them RPBE), the mean absolute error was 0.41 eV (46% of the mean size) in rev-vdW-DF2, 0.50 (55%) in r²SCAN+rVV10, 0.35 (39%) in optB88-vdW and 0.16 (18%) in RPBE. On average rev-vdW-DF2 put the 7 from the gas 0.56 eV (77%) too low, the 5 splittings on the surface 0.29 eV (31%) too low and the 3 recombinations 0.28 eV (22%) too high. In rev-vdW-DF2, 29 differences between them of over 0.2 eV (0.87 on average) were 58% off, and 86% had the right sign. So rev-vdW-DF2 missed our pass mark (0.2 eV and 25%, with differences under 50% off and 85% right in sign). RPBE met it. Trends between faces are barely tested. No measured case had a halogen, a precursor or a large ligand, or was on Mo or a silicide.", "In all 26 whole reactions that were checked against tabulated enthalpies (of metal halides, carbonyls and RuO₄), all four methods put the way from the gaseous precursor to the film too far uphill, by a mean 1.6 to 1.9 eV a molecule (47% to 57% of the mean size). Their spread doesn't show this error, and how it's shared among the steps is unknown.", "A random 162 steps were searched again on PET-MAD alone, about three times as hard and from another seed. In rev-vdW-DF2 its top was over 0.1 eV lower (about 14% of a typical barrier) in 24, and that much higher in 11. Only 10 of the lower ones were converged saddles that lead to the products, and those were at most 0.5 eV lower.", "As a test of the program alone, VASP made r²SCAN+rVV10 single points on the same structures for 1099 steps of smaller fragments without spin. Its barriers differed from our DFT code's by a mean 0.004 eV (0.6% of their mean size), and by at most 0.03."], "outcome": "On the lowest proposed path DFT couldn't converge this step's saddle, so the barrier is only an estimate, which may be too high or too low. The top is no stationary point: DFT relaxed it with its reacting coordinates held where PET-MAD's path was highest, and with springs on any other bond within the adsorbate that was about to part. Its distances from the slab were held too, as a first relaxation slid away from that point or was otherwise unsound. ", "reaction_energy_eV": {"rev-vdW-DF2": -0.86, "r²SCAN+rVV10": -0.84, "optB88-vdW": -0.6, "RPBE": -0.02, "range": "0.84 eV, 145% of their mean size (0.26 eV without RPBE)", "signs": "too near zero to tell"}, "in_rev-vdW-DF2": {"apart": {"Co(acac)3*": "C to 1 Si; C to 1 Co; O to 1 Si", "H*": "H to 1 Co and 1 Si", "Co(acac)2*": "Co to 1 Si; C to 1 Si (×2); O to 1 Co and 1 Si", "Hacac*": "C to 1 Co and 1 Si; O to 1 Si; C to 1 Si"}, "at_the_top": {"bonds_to_the_slab_Å": {"H44–Co(s)": [1.59], "H44–Si(s)": [1.76]}, "own_bonds_Å": {"C2–C6": 1.5, "Co1–O7": 1.94, "C6–O7": 1.29, "C6–C8": 1.4, "C8–C10": 1.39, "C10–C11": 1.5, "Co1–O15": 1.87, "C10–O15": 1.28, "C16–C20": 1.5, "Co1–O21": 1.87, "C20–O21": 1.28, "C20–C22": 1.4, "C22–C24": 1.4, "C24–C25": 1.5, "Co1–O29": 1.89, "C24–O29": 1.28, "C30–C34": 1.5, "Co1–O35": 1.99, "C34–O35": 1.3, "C34–C36": 1.39, "C36–C38": 1.41, "C38–C39": 1.51, "Co1–O43": 1.94, "C38–O43": 1.27}, "bader_charge_e": -0.44, "bader_charges_e": {"Co1": 1.42, "C2": -0.0, "C6": 0.75, "O7": -1.06, "C8": -0.04, "C10": 0.74, "C11": 0.02, "O15": -1.05, "C16": 0.0, "C20": 0.75, "O21": -1.05, "C22": -0.04, "C24": 0.74, "C25": 0.02, "O29": -1.05, "C30": 0.0, "C34": 0.72, "O35": -1.09, "C36": -0.05, "C38": 0.78, "C39": 0.02, "O43": -1.07}, "work_function_eV": {"clean": 5.15, "with_it": 3.94}, "d_band_centre_of_the_bonded_atoms_when_clean_eV": -1.25, "largest_move_of_a_slab_atom_Å": 0.18, "wavenumbers_cm-1": "15 21 27 31 34 42 47 60 61 64 72 76 79 95 101 130 146 155 158 164 165 173 188 198 198 224 233 252 263 264 287 313 331 358 365 372 409 425 430 443 446 460 473 520 537 540 578 609 633 644 650 652 663 673 686 739 751 759 813 915 925 937 937 941 951 982 993 994 997 1005 1007 1008 1012 1013 1014 1017 1019 1160 1182 1184 1258 1267 1276 1323 1325 1332 1341 1345 1347 1362 1386 1392 1401 1408 1409 1415 1417 1419 1419 1421 1423 1424 1440 1451 1501 1514 1531 1531 1544 1552 1603 2921 2930 2934 2946 2955 2958 2991 2993 2995 3008 3010 3012 3037 3038 3041 3049 3051 3055 3103 3114 3121", "structure_Å": "Co1 0.00 0.00 3.78; C2 0.06 4.01 2.74; H3 -1.03 4.01 2.55; H4 0.31 4.90 3.33; H5 0.56 4.09 1.76; C6 0.45 2.75 3.43; O7 0.26 1.65 2.79; C8 0.99 2.88 4.71; H9 1.21 3.89 5.07; C10 1.27 1.81 5.54; C11 2.01 2.00 6.84; H12 1.41 1.60 7.67; H13 2.95 1.43 6.81; H14 2.23 3.06 7.02; O15 0.93 0.60 5.29; C16 3.68 -1.79 3.17; H17 3.65 -2.22 2.16; H18 4.25 -2.46 3.82; H19 4.19 -0.81 3.09; C20 2.28 -1.59 3.68; O21 1.64 -0.62 3.15; C22 1.76 -2.46 4.65; H23 2.40 -3.26 5.01; C24 0.47 -2.36 5.19; C25 -0.01 -3.39 6.17; H26 0.79 -4.06 6.49; H27 -0.45 -2.89 7.05; H28 -0.81 -4.00 5.71; O29 -0.39 -1.46 4.91; C30 -2.43 -3.06 2.92; H31 -3.49 -3.29 2.79; H32 -2.12 -3.42 3.92; H33 -1.83 -3.59 2.17; C34 -2.15 -1.58 2.91; O35 -0.97 -1.19 2.52; C36 -3.13 -0.72 3.40; H37 -4.15 -1.08 3.49; C38 -2.82 0.56 3.91; C39 -3.91 1.54 4.26; H40 -3.78 1.90 5.28; H41 -4.91 1.10 4.14; H42 -3.83 2.40 3.58; O43 -1.64 0.95 4.17; H44 -1.49 0.85 0.91; Co(s) -1.85 0.24 -0.51; Si(s) -0.75 2.15 0.00"}}, "notes": ["Co(acac)3* is taken as it lands from the gas, with no full bond from its Co to the slab. A form with one may be much lower, and may be the one in which it lands on another face.", "Whatever has over nine atoms other than H is in a wider cell than the rest. Each energy is taken against its own cell's clean slab."], "run_times": ["a search for a fragment's poses with the learned potential PET-MAD (187 atoms): 3,023 s on 16 vCPUs (AMD EPYC).", "a search for a step's saddles with the learned potential PET-MAD (188 atoms): 11,977 s on 16 vCPUs (AMD EPYC).", "rev-vdW-DF2 search for a saddle and its ends in our DFT code, with the learned potential PET-MAD choosing the steps (188 atoms): 8,322 s on 16 vCPUs (AMD EPYC).", "rev-vdW-DF2 relaxation of a slab in our DFT code (144 atoms): 66 s on 16 vCPUs (AMD EPYC).", "rev-vdW-DF2 single point on a slab in our DFT code, with a search for lower electronic states, 2 runs (144 atoms): 60 to 1,270 s each on 16 vCPUs (AMD EPYC).", "r²SCAN+rVV10 single point on a slab in our DFT code, with a search for lower electronic states, 2 runs (144 to 188 atoms): 372 to 393 s each on 16 vCPUs (AMD EPYC).", "optB88-vdW single point on a slab in our DFT code, with a search for lower electronic states, 2 runs (144 to 188 atoms): 122 to 184 s each on 16 vCPUs (AMD EPYC, Intel Xeon).", "RPBE single point on a slab in our DFT code, with a search for lower electronic states, 2 runs (144 to 188 atoms): 95 to 275 s each on 16 vCPUs (AMD EPYC, Intel Xeon).", "searches for saddles and their ends with a learned potential, and not DFT (188 atoms): 27 s on one shared H100.", "rev-vdW-DF2 relaxation of a held top in our DFT code, with the learned potential PET-MAD choosing the steps (188 atoms): 352 s on 16 vCPUs (Intel Xeon).", "a run of our DFT code that needed more memory (188 atoms): 1,134 s on 16 vCPUs (AMD EPYC).", "rev-vdW-DF2 single point on a slab in our DFT code, with a search for lower electronic states (188 atoms): 1,978 s on 32 vCPUs (Intel Xeon).", "rev-vdW-DF2 force constants of an adsorbate by finite differences in our DFT code, 8 runs (188 atoms): 1,026 to 2,400 s each on 16 vCPUs (AMD EPYC, Intel Xeon)."]}